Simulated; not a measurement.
{"formula": "SrFePuO6", "space_group": "P-31c", "property": "electric field gradients and quadrupole couplings", "method": {"name": "r²SCAN+U (U = 2.5 eV on Fe and 1 eV on Pu)", "program": "dft", "known_error": "In our tests on 74 crystals, none a known magnet or with a U, 83 quadrupole couplings lay typically 10% from the measured ones, but small ones can be far off, and in four salts with nearly degenerate d orbitals Fe's Mössbauer splittings were mostly 1.6 to 3 times too large."}, "notes": ["The gradients are for atoms at rest. Vzz is the tensor's principal value of largest size. A coupling is the size of eQVzz/h, for the isotope's tabulated quadrupole moment Q (Stone, IAEA, INDC(NDS)-0833, 2021).", "Spin–orbit coupling is left out, which can move the gradients at and beside Pu. In our tests it moved some heavy elements' by next to nothing, and Bi's in Bi₂Se₃ by over half.", "The gradients are those of the magnetic state, whose order, uneven filling of the orbitals or slight distortion can give a site a gradient or an asymmetry that the structure's symmetry forbids. Where it makes a site's atoms differ, the largest is given. An NQR line leaves out the hyperfine field of that order, which would split it.", "The remaining notes are on the crystal's structure and ground state.", "In our tests on oxides, the gap in r²SCAN with a U missed measured ones by 0.5 eV on average, and was about as often too wide as too narrow.", "With spin–orbit coupling a gap in r²SCAN+U is usually too narrow, so it needn't be nearer the real one than the gap without.", "r²SCAN+U can choose the wrong magnetic order, or give one to a crystal that really has none."], "caution": "The crystal's structure or ground state is in some doubt; see the notes after the results.", "structure": {"cell": {"a": 5.336, "c": 10.714}, "sites": [["Sr", "2b", 0, 0, 0], ["Fe", "2c", "1/3", "2/3", 0.25], ["Pu", "2d", "2/3", "1/3", 0.25], ["O", "12i", 0.004, 0.3709, 0.648]], "relaxed_in": "r²SCAN+U (U = 2.5 eV on Fe and 1 eV on Pu)", "starting_structure": "a calculated one from the Alexandria database"}, "values": {"sites": {"Sr": {"Vzz_1e21_V_per_m2": -4.01, "asymmetry": 0.0, "isotope": "87Sr", "quadrupole_coupling_size_MHz": 29.5, "highest_NQR_line_MHz": 4.92}, "Fe": {"Vzz_1e21_V_per_m2": 1.64, "asymmetry": 0.0}, "Pu": {"Vzz_1e21_V_per_m2": null}, "O": {"Vzz_1e21_V_per_m2": 4.56, "asymmetry": 0.76, "Vzz_axis": "at 18° to its shortest bond (to Pu)", "isotope": "17O", "quadrupole_coupling_size_MHz": 2.83, "highest_NQR_line_MHz": 0.777}}}, "ground_state": {"method": "r²SCAN+U", "program": "dft", "energy_above_hull_meV_per_atom": 101, "magnetic_order": "ferromagnetic", "kind_of_order_is_decided_in_this_method": false}, "notes_on_the_results": {"notes": ["In 10²¹ V/m², Vzz comes out as +15.4 (asymmetry 0.00) at Pu. That isn't given as a value, since the f shell may be partly filled, and this calculation can't be relied on for which of its orbitals are filled.", "By Löwdin's projections, O's p orbital along the axis of Vzz holds 1.51 electrons, and the two across it 1.64 each on average. These counts move charge from anions to cations, so they compare only between sites with like neighbours, and to about 0.03 electron. In our tests an imbalance of under 0.2 electron followed the gradient poorly.", "The remaining notes are on the crystal's structure and ground state.", "The ground state's moments on plutonium are the spins alone, without the orbital moments that spin–orbit coupling brings. The real moments on plutonium, and their order, may be quite different, or they may vanish.", "The magnetic order is undecided, since the lowest states are too close to rank with confidence.", "The electrons with a U may settle in several states, and this is the lowest that a search found in this cell."]}, "run_times": {"this_property": ["r²SCAN+U single point with electric field gradients (18 atoms, 196 k-points, spin-polarised): 50 s on 16 vCPUs (Intel Xeon).", "r²SCAN+U single point (18 atoms, 196 k-points, spin-polarised): 32 s on 16 vCPUs (Intel Xeon).", "Together these used 22 vCPU-minutes."]}}